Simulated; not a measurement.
{"material": "A free film of rutile (P4₂/mnm) SnO2 with (101) faces, 6 layers of cations thick, with its lattice free, bare", "series": ["A free film of rutile (P4₂/mnm) SnO2 with (101) faces, 6 layers of cations thick, bare. What changes is the strain.", "A free film of a compound in the phase rutile (P4₂/mnm) with (101) faces, 6 layers of cations thick, with its lattice free, bare. What changes is the compound."], "method": "Plane-wave PAW DFT in VASP 6.6.1, with static nuclei and a 600 eV cutoff, on a neutral periodic film of Sn12O24 with 14 Å of vacuum and a dipole correction. It was cut from the crystal's r²SCAN+rVV10 structure (indexed on a cell of 4.748, 4.748 and 3.201 Å at 90.0°, 90.0° and 90.0°), with a face of 4.748 × 5.726 Å at 90.0°. Energies are on a 2×3 k-mesh that is shifted off Γ. Levels are on a 4×4 one with Γ, which can miss a band's edge, and so are HSE06's energies, as differences from r²SCAN+rVV10's. One-shot HSE06 is HSE06's energy and levels on r²SCAN+rVV10's orbitals, without self-consistency. There is no vibrational energy, substrate or electrode. It began as the film that was found at that lattice with the help of the learned potential PET-MAD, whose search is in its own record, and r²SCAN+rVV10 then relaxed its atoms and its face's cell, with steps from PET-MAD. Areas are those before that, and its bonds are compared with the crystal's with that strain undone. Every atom was free, with no symmetry. The other functionals' values are single points on that structure and on its crystal's. By our own marks, a film keeps its phase if at most a twentieth of its middle layers' bonds break, as few are new, and as vectors they lie within 0.35 Å of the crystal's on average. A bond that moves by over 1.2 Å counts as broken.", "known_errors": ["r²SCAN+rVV10's bare surface energies, as means over Wulff shapes, against 17 measured on oxides, nearly all by calorimetry on powders: 28% off on average (our mark is 25%), and 7 are too large in size; the changes between them are 79% off (mark 50%), and 37 of 49 go the right way. This missed our marks. The measurements disagree too: monoclinic ZrO2 has 3.45 J/m² by its heat of solution (Radha et al., 2009), and 1.93 by that of adsorbing water (Drazin and Castro, 2015).", "r²SCAN+rVV10's shifts of the outer atoms, against 18 from diffraction on TiO2, Al2O3, MgO and ZnO: 64% off on average (our mark is 40%), and 12 are too large in size; 16 of 18 have the right sign. This missed our marks.", "The crystals' ionisation energies in HSE06, one-shot or self-consistent, against 9 from photoemission on oxides and GaN: 7% off on average (our mark is 10%), and 3 are too large in size; the changes between them are 71% off (mark 50%), and 24 of 27 go the right way. This missed our marks.", "A search with twice the effort, from another seed, found a lower form, by over 0.02 J/m², in 0 of 40 bare films that keep their phase. The largest gain was 0.00 J/m², or 0% of their mean surface energy.", "The records give the forms so found, but a film with no such start may have missed as much.", "In PBEsol, Quantum ESPRESSO's energies for each area differ from VASP's by 1.1% on average, in 82 of our bare films.", "On average over the 16 of our bare SnO2 films that had both, one-shot HSE06 differs from self-consistent HSE06 by 1.1% in the energy for each area, +0.05 eV (+0.6%) in the ionisation energy and +0.01 eV (+0.5%) in the gap."], "thickness_at_the_crystal's_density_nm": 1.59, "r²SCAN+rVV10_phase": "Of the 36 bonds that its middle has as cut, it has broken 0, and it has made 0 new. As vectors they lie 0.04 Å from the crystal's. The coordination there is 6.0. So it keeps its phase.", "energies": {"about": "The film's energy over that of its crystal, for the area of its two faces, so it's their mean.", "surface_energy_J_per_m2": {"r²SCAN+rVV10": 1.896, "r²SCAN": 1.704, "PBEsol": 1.545, "LDA": 1.737, "one-shot HSE06": 1.609, "spread_as_percent_of_the_main_value": 19}, "the_compound's_usual_phase": "rutile (P4₂/mnm)", "the_film's_energy_over_that_phase's_crystal_meV_per_cation": {"r²SCAN+rVV10": 536.1, "r²SCAN": 482.0, "PBEsol": 437.0, "LDA": 491.2, "one-shot HSE06": 455.0}}, "r²SCAN+rVV10_stress": {"principal_strains_percent": [-0.86, -1.63], "energy_gained_by_freeing_the_lattice_meV_per_cation": 10.3}, "levels_eV": {"the_top's_vacuum_over_the_bottom's": {"r²SCAN+rVV10": 0.0, "r²SCAN": 0.0, "PBEsol": 0.0, "LDA": 0.0}, "about_the_edges": "Against the vacuum beside each face. The film's own edges are its last filled and first empty levels, wherever in the film they lie. The crystal's edges are those of the bulk, placed by the mean potential at the middle layers' cations, so they leave out surface states and confinement.", "the_film's_own_edges": {"r²SCAN+rVV10": {"top": {"ionisation_energy": 7.62, "electron_affinity": 6.13}, "bottom": {"ionisation_energy": 7.62, "electron_affinity": 6.13}, "gap": 1.49}, "one-shot HSE06": {"top": {"ionisation_energy": 8.47, "electron_affinity": 5.94}, "bottom": {"ionisation_energy": 8.47, "electron_affinity": 5.93}, "gap": 2.54}}, "the_crystal's_edges": {"r²SCAN+rVV10": {"top": {"ionisation_energy": 7.82, "electron_affinity": 6.04}, "bottom": {"ionisation_energy": 7.81, "electron_affinity": 6.04}, "gap": 1.78}, "one-shot HSE06": {"top": {"ionisation_energy": 8.69, "electron_affinity": 5.82}, "bottom": {"ionisation_energy": 8.69, "electron_affinity": 5.82}, "gap": 2.87}}}, "r²SCAN+rVV10_structure": {"about": "Coordinations are Hoppe's effective ones, with their weighted bond lengths. An anion's charge is Bader's, with its hydrogens'. A face's anions are those down to 1.2 Å under its outer layer of cations.", "space_group_within_0.05_A": "P2_1/c", "its_cut_leaves_two_like_faces": true, "the_crystal": {"coordination": 6.0, "bond_A": 2.061, "bader_charge_e": 2.6, "anions": ["4 O on 3 cations at 2.06 Å, -1.30 e"]}, "layers_of_cations_from_the_top": {"coordination": [4.8, 6.0, 6.0, 6.0, 6.0, 4.8], "bond_A": [2.036, 2.052, 2.053, 2.053, 2.052, 2.036], "bader_charge_e": [2.48, 2.6, 2.61, 2.61, 2.6, 2.48]}, "spacings_between_them_A": [2.638, 2.696, 2.676, 2.696, 2.638], "their_changes_from_the_crystal's_percent": [-0.6, 1.6, 0.8, 1.6, -0.6], "each_face's_anions_and_any_foreign_ones_inside": {"top": ["2 O on 2 cations at 1.98 Å, -1.20 e", "2 O on 3 cations at 2.11 Å, -1.27 e"], "bottom": ["2 O on 2 cations at 1.98 Å, -1.20 e", "2 O on 3 cations at 2.11 Å, -1.27 e"]}, "cell_A": [[4.67, 0.0, 0.0], [0.0, 5.677, 0.0], [0.0, 0.0, 29.1]], "fractional_positions": {"O": "0.1861 0.4180 0.7597; 0.3272 0.9180 0.7596; 0.8180 0.8300 0.7048; 0.6951 0.3301 0.7048; 0.1966 0.1010 0.6642; 0.3163 0.6010 0.6642; 0.6966 0.0138 0.6101; 0.8163 0.5138 0.6101; 0.3182 0.2895 0.5743; 0.1947 0.7895 0.5743; 0.6977 0.7037 0.5182; 0.8150 0.2038 0.5182; 0.3149 0.9754 0.4818; 0.1977 0.4754 0.4818; 0.6946 0.3896 0.4257; 0.8181 0.8896 0.4257; 0.3161 0.6652 0.3899; 0.1965 0.1652 0.3899; 0.6964 0.0780 0.3358; 0.8162 0.5781 0.3358; 0.1949 0.8489 0.2952; 0.3177 0.3490 0.2952; 0.6858 0.7610 0.2403; 0.8269 0.2610 0.2403", "Sn": "0.0440 0.1308 0.7293; 0.4692 0.6308 0.7293; 0.9987 0.8061 0.6386; 0.5142 0.3061 0.6386; 0.0095 0.4963 0.5460; 0.5033 0.9963 0.5460; 0.5094 0.6828 0.4540; 0.0033 0.1828 0.4540; 0.4986 0.3730 0.3614; 0.0141 0.8730 0.3614; 0.5437 0.0482 0.2707; 0.9689 0.5482 0.2707"}}, "run_times": ["a crystal's r²SCAN+rVV10 relaxation in VASP, with steps from PET-MAD (6 atoms): 398 s on 16 vCPUs (AMD EPYC).", "a search of the faces with the learned potential PET-MAD, 2 runs (36 atoms): 131 to 397 s each on 16 vCPUs (AMD EPYC).", "a film's r²SCAN+rVV10 relaxation in VASP, with steps from PET-MAD, 2 runs (36 atoms): 963 to 1,305 s each on 16 vCPUs (AMD EPYC).", "relaxations with the learned potential PET-MAD (36 atoms): 35 s on 8 vCPUs (AMD EPYC).", "a film's single points in VASP, in r²SCAN+rVV10, r²SCAN, PBEsol and the LDA, with Bader's charges by critic2 (36 atoms): 1,027 s on 16 vCPUs (AMD EPYC).", "a film's one-shot HSE06 single point in VASP, after one in r²SCAN+rVV10 (36 atoms): 1,710 s on 16 vCPUs (Intel Xeon).", "a crystal's single points in VASP, in r²SCAN+rVV10, r²SCAN, PBEsol and the LDA, with Bader's charges by critic2 (6 atoms): 233 s on 8 vCPUs (AMD EPYC).", "a crystal's one-shot HSE06 single point in VASP, after one in r²SCAN+rVV10, 2 runs (6 atoms): 336 to 343 s each on 16 vCPUs (AMD EPYC).", "a crystal's single points in VASP, in r²SCAN+rVV10, r²SCAN, PBEsol and the LDA, with Bader's charges by critic2 (6 atoms): 265 s on 16 vCPUs (Intel Xeon)."]}